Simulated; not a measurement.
{"formula": "Sr2CaRuO6", "space_group": "Fm-3m", "property": "relaxed structure and formation energy", "method": {"name": "r²SCAN", "program": "dft", "known_error": "On oxides and halides in our tests, it missed measured formation enthalpies by 0.07 eV per atom and volumes by 1% on average. Its competing phases and elements may have used any of our builds. Put on one zero, their energies agreed within 0.13 meV per atom in nine of ten, but about one magnetic run in fifty ended in another state."}, "notes": ["A learned potential took the relaxation's first steps, and DFT finished it. No distortion of lower symmetry was looked for, except any that an order of spins or orbitals brings, so the crystal may be unstable against one.", "The hull is built from a list of measured and predicted phases of these elements, in the same method. Most of those were relaxed by a learned potential and then loosely by DFT, which in a few left the potential's cell as it was.", "In our tests the cohesive energies of 22 transition metals missed by 0.4 eV per atom on average, and a compound carries its elements' errors in proportion.", "The states at the Fermi level are averaged over about 0.1 eV.", "The formation energy is relative to fcc Sr (ferromagnetic in r²SCAN, unlike the real metal; the moments lower that metal by about 8 meV per Sr atom), fcc Ca, hcp Ru and O₂ molecules.", "Without a U, r²SCAN can turn an insulating oxide or halide with moments into a metal.", "The calculation leaves out spin–orbit coupling, which is strong on Ru, and can change or remove the moments, and with them the order and any gap.", "r²SCAN can give a metal moments that are too large, or that the real one lacks, and can choose the wrong order."], "caution": "Some of these results are doubtful; see the notes after them.", "values": {"formation_energy_eV_per_atom": -2.361, "energy_above_hull_meV_per_atom": 48, "cohesive_energy_eV_per_atom": 5.26, "band_gap_eV": 0.0, "states_at_fermi_level_per_eV_per_atom": 0.4, "unenhanced_sommerfeld_coefficient_mJ_per_K2_per_mol_of_atoms": 0.94, "density_g_per_cm3": 4.98, "volume_Å3_per_atom": 13.76, "magnetic_order": "ferromagnetic", "kind_of_order_is_decided_in_this_method": true, "net_moment_μB_per_formula_unit": 2.0, "dimensions_of_bonding": 3, "is_polar": false, "nearest_neighbours_Å": {"Ru–O": 1.9, "Ca–O": 2.2, "Sr–O": 2.9}, "neighbours": {"Sr": "12 O at 2.90 Å [SrO₁₂ cuboctahedron]", "Ca": "6 O at 2.20 Å [CaO₆ octahedron]", "Ru": "6 O at 1.90 Å [RuO₆ octahedron]", "O": "1 Ru at 1.90 Å, 1 Ca at 2.20 Å and 4 Sr at 2.90 Å"}, "shortest_distances_of_other_pairs_Å": {"Sr–Ca": 3.55, "Sr–Ru": 3.55}, "lowest_mixture_of_other_formulas": [{"formula": "Sr3CaRu2O9", "space_group": "P2_1/c", "share_of_atoms": 0.75, "formation_energy_eV_per_atom": -2.361, "structure_is_from": "the Materials Project"}, {"formula": "SrO2", "space_group": "C2/c", "share_of_atoms": 0.15, "formation_energy_eV_per_atom": -2.097, "structure_is_from": "OQMD"}, {"formula": "CaO", "space_group": "Fm-3m", "share_of_atoms": 0.1, "formation_energy_eV_per_atom": -3.219, "structure_is_from": "the Materials Project"}], "energy_above_that_mixture_meV_per_atom": 46}, "structure": {"cell": {"a": 8.195}, "sites": [["Sr", "8c", 0.25, 0.25, 0.25], ["Ca", "4a", 0, 0, 0], ["Ru", "4b", 0.5, 0.5, 0.5], ["O", "24e", 0.2686, 0, 0]], "relaxed_in": "r²SCAN", "before_relaxation": {"source": "a calculated one from the Alexandria database", "space_group": "Fm-3m", "cell": {"a": 8.294}, "sites": [["Sr", "8c", 0.25, 0.25, 0.25], ["Ca", "4a", 0, 0, 0], ["Ru", "4b", 0.5, 0.5, 0.5], ["O", "24e", 0.2679, 0, 0]]}}, "notes_on_the_results": {"notes": ["Through its 12 O, Sr shares faces with 6 Sr, 4 Ca and 4 Ru, and corners with 12 Sr. Through its 6 O, Ca shares faces with 8 Sr, and corners with 6 Ru. Through its 6 O, Ru shares faces with 8 Sr, and corners with 6 Ca.", "The crystal lies 48 meV per atom above another structure of this formula, one from Alexandria in space group P2_1/c. That structure has a formation energy of −2.409 eV per atom and 13.6 Å³ per atom, and is listed with 20 atoms in its primitive cell. On its own mesh of k-points, that structure's gap is zero in r²SCAN (a full calculation may find another magnetic order, and a gap that differs by about 1 eV).", "The SrO₂ in the mixture lies 9 meV per atom below a measured form, which is in space group I4/mmm (COD 1010114).", "The Ru ions lie on a symmetry axis and, by a rough count from the net moment, may have their d level partly filled. Uniform strains that split it led to no clearly lower state, but no run started from a Jahn–Teller distortion that alternates from ion to ion. So r²SCAN could have missed a gap that needs such a distortion, or an order of the orbitals or charges."]}, "run_times": {"relaxation_and_ground_state": ["The learned potential PET-MAD, first guess at the structure, which DFT may not use (10 atoms): 11 s on 4 vCPUs (AMD EPYC).", "r²SCAN single point, 13 runs: from 8 s (10 atoms, 5×5×5 k-mesh, spin-polarised, light settings) to 30 s (20 atoms, 108 k-points, spin-polarised, light settings) on 4 vCPUs (Intel Xeon), summing to 3.5 min.", "r²SCAN single point, 3 runs (spin-polarised): from 18 s (40 atoms, 64 k-points, light settings) to 53 s (40 atoms, 256 k-points) on 16 vCPUs (Intel Xeon), summing to 94 s.", "r²SCAN relaxation (10 atoms, 7×7×7 k-mesh, spin-polarised, 5 steps): 10 s on 16 vCPUs (Intel Xeon).", "r²SCAN single point with band energies (10 atoms, 1,024 k-points, bands at 72 k-points, spin-polarised): 11 s on 16 vCPUs (Intel Xeon).", "r²SCAN single point with band energies (10 atoms, 1,024 k-points, bands at 5 k-points, spin-polarised): 21 s on 4 vCPUs (Intel Xeon).", "Together these used 47 vCPU-minutes."]}}